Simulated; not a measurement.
{"formula": "Cs2ZnMnF6", "space_group": "Fm-3m", "property": "effective masses", "method": {"name": "r²SCAN+U without spin–orbit coupling or phonons, as the bare bands' conductivity masses, averaged over each edge's carriers at 300 K", "program": "The DFT code and BoltzTraP2 26.3.1", "known_error": "We have no test on magnets, whose masses depend strongly on the functional and the U."}, "notes": ["The distance to the next band is the least at one k-point, among the states within 0.1 eV of the edge.", "The masses are averaged over magnetic domains.", "The moments are held in their order, which a real crystal may have lost at 300 K. Another order, even of nearly the same energy, can halve or double a heavy mass.", "These masses can depend strongly on the U, and with the same U two codes differed by a quarter in one of our tests. Real carriers in such a crystal may hop as small polarons, which are left out.", "The remaining notes are on the crystal's structure and ground state.", "In our tests on five chlorides and bromides, the gap in r²SCAN with a U was up to 1.5 eV too narrow. We have tested no fluoride, whose gap may be several eV too narrow.", "r²SCAN+U can choose the wrong magnetic order, or give one to a crystal that really has none."], "caution": "The crystal's structure or ground state is in some doubt; see the notes after the results.", "values": {"electron_mass_mₑ": 0.47, "electron_density_of_states_mass_mₑ": 0.47, "effective_density_of_conduction_states_at_300_K_per_cm3": 8e+18, "distance_to_the_next_conduction_band_of_its_spin_eV": 1.34, "hole_mass_mₑ": 1.6, "hole_density_of_states_mass_mₑ": 3.1, "effective_density_of_valence_states_at_300_K_per_cm3": 1.3e+20, "distance_to_the_next_valence_band_of_its_spin_eV": 0.28}, "structure": {"cell": {"a": 8.544}, "sites": [["Cs", "8c", 0.25, 0.25, 0.25], ["Zn", "4a", 0, 0, 0], ["Mn", "4b", 0.5, 0.5, 0.5], ["F", "24e", 0.2449, 0, 0]], "relaxed_in": "r²SCAN+U (U = 1.7 eV on Mn)", "starting_structure": "a calculated one from the Alexandria database"}, "ground_state": {"method": "r²SCAN+U", "program": "dft", "energy_above_hull_meV_per_atom": 22, "magnetic_order": "antiferromagnetic"}, "notes_on_the_results": {"notes": ["The magnetic cell is twice as large as the crystal's primitive cell. That folds the bands, so the next band can be the same one, brought from another wavevector.", "The remaining notes are on the crystal's structure and ground state.", "Another structure of this formula, one built by analogy with a form of Cs₂NiMnF₆, in space group R3m, lies 22 meV per atom below the crystal."]}, "run_times": {"this_property": ["r²SCAN+U single point with band energies, 6 runs (20 atoms, 108 k-points, spin-polarised): from 14 s (bands at 1 k-point) to 89 s (bands at 320 k-points) on 16 vCPUs (Intel Xeon), summing to 4.2 min.", "BoltzTraP2, band interpolation and Boltzmann transport (20 atoms, 6 bands, 177 irreducible k-points): 3 s on 4 vCPUs (Intel Xeon).", "Together these used 67 vCPU-minutes."]}}